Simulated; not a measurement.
{"formula": "BaCa3Pd8", "space_group": "P3m1", "property": "optical response and colour of a metal", "method": {"name": "r²SCAN", "program": "dft", "known_error": "In our tests on 21 metals, its reflectance near 633 nm missed the measured one by 4 percentage points in the median, but by 19 to 28 in copper, TiN and AuAl₂, and in an earlier test by 38 in VN."}, "notes": ["The spectrum is that of independent particles, without local fields or spin–orbit coupling. The free electrons' damping isn't calculated, but taken as 0.1 eV. The transitions between bands are smeared by 0.1 eV, and their lifetimes, which would smooth peaks and dips, are left out.", "A reflectance is a flat surface's at normal incidence, and the colour is that of its mirror reflection in daylight. They and ε are means over polarisations. The film is free-standing and has that mean ε, and the sunlight is AM1.5G. The sphere is far smaller than the wavelength, and a value for a range is a mean over photon energy.", "The lowest plasmon is taken as the first energy at which ε₁ rises through zero with an ε₂ under 2, or under 5 if that zero is sharp. The strongest peak of energy loss can lie far higher. Over 8 eV ε₁ often grazes zero, so the plasmon can be many eV wide, and another zero could have counted. Its energy hasn't been tested against measurement."], "structure": {"cell": {"a": 5.48, "c": 9.03}, "sites": [["Ba", "1a", 0, 0, 0], ["Ca", "1a", 0, 0, 0.3701], ["Ca", "1b", "1/3", "2/3", 0.4924], ["Ca", "1b", "1/3", "2/3", 0.8581], ["Pd", "1c", "2/3", "1/3", 0.4318], ["Pd", "1c", "2/3", "1/3", 0.9287], ["Pd", "3d", 0.4983, 0.5017, 0.1879], ["Pd", "3d", 0.8346, 0.1654, 0.6759]], "relaxed_in": "r²SCAN", "starting_structure": "a calculated one from the Alexandria database"}, "values": {"unscreened_plasma_energy_of_free_electrons_eV": 2.44, "least_unscreened_plasma_energy_over_polarisations_eV": 1.94, "polarisation_of_plasmon_and_onset": "across c", "lowest_plasmon_eV": 8.42, "interband_onset_eV": null, "reflectance_percent": {"450 nm": 51, "550 nm": 52, "633 nm": 51, "650 nm": 51}, "permittivity_at_633_nm": {"ε1": 2.2, "ε2": 19}, "interband_ε2": {"0.5 eV": 27, "0.75 eV": 33, "1 eV": 37, "1.25 eV": 32, "1.5 eV": 25, "2 eV": 19, "3 eV": 11, "5 eV": 5.4}, "colour_CIELAB": {"L*": 77, "a*": -1, "b*": 1, "C*": 1}, "sunlight_absorbed_by_an_opaque_piece_percent": 45, "daylight_through_a_10_nm_film_percent": 25, "width_of_hyperbolic_range_eV": 0.0, "absorption_of_a_small_sphere_in_water_um2_per_um3": {"400 to 700 nm": 17, "700 to 1350 nm": 5.1}, "mean_interband_ε2_from_800_to_2500_nm": 32}, "ground_state": {"method": "r²SCAN", "program": "dft", "energy_above_hull_meV_per_atom": 54, "magnetic_order": "none"}, "notes_on_the_results": {"notes": ["The free electrons' plasma energy is 2.44 eV (2.7 across c and 1.9 along c). The plasmon is given for light polarised across c, where the crystal conducts best. That polarisation's ε₁ first rises through zero at 0.38 eV, but with an ε₂ of 43 that is too damped to count as a plasmon. The lowest zero that is sharp, or has little loss, is the plasmon at 8.42 eV.", "Up to 8 eV, the mean ε₂ of the transitions between bands has a local peak of 38 at 1.0 eV. For light polarised across c, the ε₂ of the transitions between bands is already over 1 at 0.3 eV, the lowest energy that is looked at, so no onset is given. A clear window, in which it stays under 1 just above the plasmon, is looked for only where the plasmon lies under 5 eV.", "At 633 nm, by axis, ε is −0.24 + 20i across c and 7.2 + 16i along c. Depending on the polarisation, it reflects 54% across c and 45% along c, a contrast of 9 points.", "The absorption of a small sphere of it in water has no strong, clear peak between 0.5 and 5 eV, but rises to 89 μm² per μm³ by 5 eV. The sphere's plasmon needs ε₁ near −3.5 and a small ε₂.", "From 1.94 eV to 2.47 eV, ε₁ is negative for one polarisation and positive for another, and that is the widest of several such stretches. But to count as hyperbolic it has to be larger in size than ε₂ in both, and no such range is 0.05 eV wide. Within that stretch it comes nearest at 2.40 eV, where ε is −2.2 + 14i across c and 4.3 + 25i along c."]}, "run_times": {"this_property": ["r²SCAN single point with independent-particle optics (12 atoms, 288 k-points, 221 bands, k·p interpolation between the k-points): 6.7 min on 4 vCPUs (Intel Xeon)."]}}